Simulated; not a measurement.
{"reaction": "Ti(SiH3)Cl3 → Ti(SiH3)Cl2 + Cl", "what": "Loss of Cl from trichloro(silyl)titanium as a radical, in the gas", "ligands": {"SiH3": "silyl"}, "about": "Each species is calculated as one uncharged molecule in vacuum, in its lowest form found, whatever its form in a real solid, liquid or vapour. Molecules are chosen to fill series, and some have never been made.", "series": ["Loss of Cl from M(SiH3)Cl3 as a radical, in the gas", "Loss of X from Ti(SiH3)X3 as a radical, in the gas", "Loss of Cl from TiCl3Z as a radical, in the gas"], "method": {"program": "The DFT code, in Gaussian basis sets, with all electrons and scalar relativity (X2C).", "structures": "Shapes, conformers and spins were searched with the learned potential OrbMol-v2. The lowest few of each spin were then relaxed in PBE0-D3(BJ), which also gave the harmonic vibrations. That used x2c-TZVPPall on C and H, and the energies' basis on other atoms.", "energies": "Single points on those structures, each with a search for lower electronic states, in x2c-TZVPPall (quadruple zeta from K on) with added diffuse functions, and with no counterpoise correction. Open shells are unrestricted, and so is a singlet where that lowers it. Each species has the spin that is lowest in ωB97M-V, which is the main method. ωB97M(2) is a double hybrid. Its second-order term can fail badly for a partly filled d shell, above all in the first row.", "CCSD(T)": "On restricted Hartree–Fock orbitals, in x2c-TZVPPall, plus MP2's change on going to x2c-QZVPPall with added diffuse functions. Hf to Hg instead have cc-pwCVTZ-PP and cc-pwCVQZ-PP, with core potentials. The valence is correlated, with any shells just under it, and the rest is frozen. It isn't extrapolated to a complete basis.", "thermal_terms": "An ideal gas at 1 bar, of rigid rotors with PBE0-D3(BJ)'s unscaled harmonic vibrations. The entropy of modes under about 100 cm⁻¹ is damped by Grimme's formula. Only one conformer counts, so entropies and free energies of floppy molecules are rough. All the methods share these terms, and the spin–orbit shift.", "charges_and_bond_orders": "Intrinsic charges and spin populations come from the DFT code's own form of intrinsic atomic orbitals, and bond orders are Wiberg–Mayer indices in similar orbitals.", "spin_orbit_coupling": "Only degenerate radicals' first-order lowering is counted, from their PBE0 orbitals, or for a free atom from the DFT code's built-in PBE atom."}, "check_against_measurements": "On 30 measured transition metals' bond enthalpies (nearly all to F, Cl or methyl, and none of them to Zr or Hf), ωB97M-V is off by a mean of 18 kJ/mol (4.8%), and passes the marks that were set beforehand. Its changes between like molecules are 23% off, and 47 of the 49 clear ones have the right sign. The other methods' mean errors are PBE0-D3(BJ) 3.7%, r²SCAN-D4 6.2%, ωB97M(2) 5.3%, CCSD(T) 3.8% on 25. CCSD(T)'s leaves out 1 case with a free Cu atom or opposed spins, withheld by a rule made after this check showed that such values can be far off.", "check_of_the_search": "Of 139 random reactions that were searched again, with 2.5 times the effort and other random starts, 0 of 263 species and 2 of 32 saddles came out over 4 kJ/mol lower. The largest fall in a barrier was 41 kJ/mol (13%). The reaction enthalpies moved by a mean of 0.1 kJ/mol (0.04%). That leaves out 1 whose repeat hadn't ended.", "products_less_reactants": {"enthalpy_at_298_K_kJ_per_mol": {"ωB97M-V": 403.3, "PBE0-D3(BJ)": 412.4, "r²SCAN-D4": 443.3, "ωB97M(2)": 425.8, "CCSD(T)": 424.4}, "agreement": "The 5 values agree on its sign. They span 40 kJ/mol, or 10% of ωB97M-V's.", "its_parts_kJ_per_mol": {"ωB97M-V electronic energy": 410.5, "spin–orbit shift": -3.7, "PBE0-D3(BJ) zero-point energy": -6.8, "heating to 298 K": 3.3}, "PBE0-D3(BJ)_entropy_at_298_K_J_per_mol_K": 153, "ωB97M-V_Gibbs_energy_at_1_bar_kJ_per_mol": {"298 K": 358, "500 K": 327, "700 K": 297}, "D3(BJ)_dispersion's_part_of_PBE0's_value_kJ_per_mol": 10.3}, "the_broken_bond_in_PBE0-D3(BJ)": {"ligand": "Cl", "distances_Å": {"Ti–Cl": 2.169}, "bond_order": 1.04, "relaxed_force_constant_N_per_m": 259, "ligand's_intrinsic_charge_e": -0.33, "ligand's_Bader_charge_e": -0.56, "electronic_energy_to_part_the_unrelaxed_fragments_kJ_per_mol": 439, "their_relaxation_afterwards_kJ_per_mol": {"the rest": -20, "the ligand": 0}}, "ceilings_on_the_rate": {"method": "A rough ceiling, as no path was searched: the equilibrium constant, times the rate at which the two products would rejoin if every collision of hard spheres 5 Å across did so, and at most kT/h. A barrier to rejoining, a change of spin or the need to line up makes the real rate lower, perhaps by powers of ten. It's the forward rate alone, in the high-pressure limit, so a small molecule at a reactor's pressure can be far slower, and a surface far faster. The rates aren't checked against measurements, and an error of 10 kJ/mol changes one 8-fold at 300 °C. The methods share their entropies, whose error can be tenfold too, and isn't in the spread.", "200 °C": {"log10_of_the_rate_per_s": {"ωB97M-V": -26.7, "PBE0-D3(BJ)": -27.7, "r²SCAN-D4": -31.1, "ωB97M(2)": -29.2, "CCSD(T)": -29.0}, "spread_across_methods_in_powers_of_ten": 4.4, "in_ωB97M-V": {"set_by": "the products' parting", "ΔH_kJ_per_mol": 404, "log10_of_the_prefactor_of_exp(−ΔH/RT)_per_s": 17.8}}, "300 °C": {"log10_of_the_rate_per_s": {"ωB97M-V": -19.0, "PBE0-D3(BJ)": -19.8, "r²SCAN-D4": -22.6, "ωB97M(2)": -21.0, "CCSD(T)": -20.9}, "spread_across_methods_in_powers_of_ten": 3.6, "in_ωB97M-V": {"set_by": "the products' parting", "ΔH_kJ_per_mol": 403, "log10_of_the_prefactor_of_exp(−ΔH/RT)_per_s": 17.8}}, "400 °C": {"log10_of_the_rate_per_s": {"ωB97M-V": -13.6, "PBE0-D3(BJ)": -14.3, "r²SCAN-D4": -16.7, "ωB97M(2)": -15.3, "CCSD(T)": -15.2}, "spread_across_methods_in_powers_of_ten": 3.1, "in_ωB97M-V": {"set_by": "the products' parting", "ΔH_kJ_per_mol": 403, "log10_of_the_prefactor_of_exp(−ΔH/RT)_per_s": 17.7}}}, "species": [{"species": "Ti(SiH3)Cl3", "name": "trichloro(silyl)titanium", "formula": "H3Cl3SiTi", "spin": "singlet", "starts_relaxed": {"by the learned potential": 16, "by DFT, until clearly higher": 3}, "in_PBE0-D3(BJ)": {"bonds_to_the_centre": [{"ligand": "SiH3", "count": 1, "distances_Å": {"Ti–Si": 2.555}, "bond_order": 0.93, "relaxed_force_constant_N_per_m": 119, "ligand's_intrinsic_charge_e": -0.1}, {"ligand": "Cl", "count": 3, "distances_Å": {"Ti–Cl": 2.169}, "bond_order": 1.04, "relaxed_force_constant_N_per_m": 259, "ligand's_intrinsic_charge_e": -0.33}], "angles_degrees": {"Cl–Ti–Cl": [118], "Cl–Ti–Si": [99]}, "centre's_charge_e": {"intrinsic": 1.08, "Bader": 1.76}, "dipole_moment_D": 0.1, "highest_filled_level_eV": -7.94, "orbital_gap_eV": 4.64, "zero_point_energy_kJ_per_mol": 74.6, "entropy_at_298_K_J_per_mol_K": 394, "strongest_harmonic_infrared_bands_[cm⁻¹,km/mol]": [[397, 76], [521, 231], [819, 352], [926, 73], [2219, 128]], "atoms_Å": "Ti 0.000 0.000 0.000; Si -0.371 -2.115 -1.386; H -1.554 -2.847 -0.862; H -0.604 -1.739 -2.806; H 0.834 -2.982 -1.291; Cl -1.895 0.989 -0.365; Cl 0.298 -0.910 1.946; Cl 1.748 0.777 -1.021"}}, {"species": "Ti(SiH3)Cl2", "name": "dichloro(silyl)titanium", "formula": "H3Cl2SiTi", "spin": "doublet", "⟨S²⟩_in_ωB97M-V": 0.758, "starts_relaxed": {"by the learned potential": 24, "by DFT, until clearly higher": 6}, "in_PBE0-D3(BJ)": {"bonds_to_the_centre": [{"ligand": "SiH3", "count": 1, "distances_Å": {"Ti–Si": 2.617}, "bond_order": 0.87, "relaxed_force_constant_N_per_m": 103, "ligand's_intrinsic_charge_e": -0.29}, {"ligand": "Cl", "count": 2, "distances_Å": {"Ti–Cl": 2.195}, "bond_order": 0.96, "relaxed_force_constant_N_per_m": 238, "ligand's_intrinsic_charge_e": -0.41}], "angles_degrees": {"Cl–Ti–Cl": [134], "Cl–Ti–Si": [113]}, "centre's_charge_e": {"intrinsic": 1.12, "Bader": 1.6}, "centre's_intrinsic_spin_population": 1.13, "dipole_moment_D": 0.37, "highest_filled_level_eV": -7.31, "orbital_gap_eV": 4.06, "zero_point_energy_kJ_per_mol": 67.8, "entropy_at_298_K_J_per_mol_K": 382, "strongest_harmonic_infrared_bands_[cm⁻¹,km/mol]": [[516, 151], [822, 326], [927, 68], [2190, 64], [2198, 76]], "atoms_Å": "Ti 0.000 0.000 0.000; Si -2.067 0.581 1.497; H -1.611 0.963 2.868; H -2.847 1.728 0.951; H -2.989 -0.581 1.642; Cl 0.679 1.688 -1.229; Cl 0.542 -2.125 0.083"}}, {"species": "Cl", "name": "chlorine atom", "formula": "Cl", "smiles": "[Cl]", "spin": "doublet", "⟨S²⟩_in_ωB97M-V": 0.752}], "run_times": ["search over shapes, conformers and spins, with the learned potential OrbMol-v2, 2 runs (7 to 8 atoms): 28 to 42 s each on 4 vCPUs (AMD EPYC).", "PBE0-D3(BJ) relaxations and vibrations, in the DFT code, 3 runs (1 to 8 atoms): 5 to 1,083 s each on 4 vCPUs (AMD EPYC, Intel Xeon).", "single points in four functionals, with PBE0's charges and bond orders, in the DFT code, 3 runs (1 to 8 atoms): 7 to 229 s each on 4 vCPUs (AMD EPYC, Intel Xeon).", "CCSD(T) in a triple-zeta basis, and MP2 in a quadruple-zeta one, in the DFT code (8 atoms): 51 s on 16 vCPUs (AMD EPYC).", "CCSD(T) in a triple-zeta basis, and MP2 in a quadruple-zeta one, in the DFT code (7 atoms): 392 s on 8 vCPUs (AMD EPYC).", "CCSD(T) in a triple-zeta basis, and MP2 in a quadruple-zeta one, in the DFT code (1 atoms): 4 s on 4 vCPUs (AMD EPYC).", "PBE0-D3(BJ) single points of the two unrelaxed fragments, in the DFT code (7 atoms): 26 s on 4 vCPUs (AMD EPYC)."]}